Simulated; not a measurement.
{"formula": "Cs2Cd3Te4", "space_group": "Ibam", "property": "relaxed structure and ground state", "method": {"name": "vdW-DF2", "program": "VASP 6.6.1", "in_general": "The crystal is relaxed with density functional theory in VASP, a plane-wave PAW code, using vdW-DF2, a nonlocal van der Waals functional, with spin. DFT starts from a learned potential's guess (PET-MAD or PET-OMat) where that lies near the starting structure, and from the starting structure too where the guess goes far. A few collinear magnetic orders are tried wherever a moment survives, and the relaxation keeps the starting symmetry unless such an order lowers it. All this is at 0 K, for perfectly ordered crystals, without zero-point energy, spin–orbit coupling or a Hubbard U. VASP gives the energies, forces and stresses, and our own optimiser moves the atoms and the cell, with the stress corrected for the finite cutoff.", "caveats": ["Spin–orbit coupling, which is left out, may narrow this gap. In our tests on 257 tellurides, pooled over methods from PBE and r²SCAN to hybrids and G₀W₀, it took 0.2 eV off the gap in the median, and up to 0.6."]}, "structure": {"cell": {"a": 7.074, "b": 13.649, "c": 16.065}, "sites": [["Cs", "8j", 0.2279, 0.3791, 0], ["Cd", "4a", 0, 0, 0.25], ["Cd", "8g", 0, 0.2803, 0.25], ["Te", "16k", 0.2221, 0.8684, 0.3598]], "relaxed_in": "vdW-DF2", "starting_structure": "a measured one from the Crystallography Open Database", "before_relaxation": {"space_group": "Ibam", "cell": {"a": 6.667, "b": 13.01, "c": 15.39}, "sites": [["Cs", "8j", 0.2312, 0.378, 0], ["Cd", "4a", 0, 0, 0.25], ["Cd", "8g", 0, 0.2719, 0.25], ["Te", "16k", 0.2264, 0.8697, 0.3593]]}}, "values": {"volume_Å3_per_atom": 43.08, "density_g_per_cm3": 4.77, "formation_energy_eV_per_atom": -0.761, "band_gap_eV": 1.19, "least_direct_gap_eV": 1.19, "magnetic_order": "none"}, "measured": ["Measured at an unlisted temperature: a = 6.667 Å, b = 13.010 Å and c = 15.390 Å (Narducci and Ibers, Journal of Alloys and Compounds 306, 170, 2000; COD 1521662). The relaxed volume is 16.2% larger. In the measured cell, the relaxed fractional coordinates put every atom within 0.11 Å of its measured place."], "notes_on_the_results": {"notes": ["Relaxed Cs₂Cd₃Te₄: space group Ibam, 18 atoms in the primitive cell, 43.08 Å³ per atom, 4.77 g/cm³", "Neighbours: Cs has 8 Te at 4.06 to 4.23 Å [CsTe₈ cube]. Cd1 has 4 Te at 2.97 Å [CdTe₄ tetrahedron, angles 106 to 116°]. Cd2 has 4 Te (2 at 2.90 and 2 at 3.11 Å) and 2 Cd at 3.63 Å [CdTe₄ tetrahedron, angles 99 to 131°]. Te has 3 Cd (1 at 2.90, 1 at 2.97 and 1 at 3.11 Å) and 4 Cs at 4.06 to 4.23 Å.", "Formation energy: −0.761 eV per atom, from bcc Cs (space group Im-3m), hcp Cd (space group P6_3/mmc) and trigonal Te (space group P3_121).", "Magnetism: no moments survive from a start with parallel spins.", "Band gap (vdW-DF2): 1.19 eV, direct, at Γ. Spin–orbit coupling, which is left out, may narrow this gap. In our tests on 257 tellurides, pooled over methods from PBE and r²SCAN to hybrids and G₀W₀, it took 0.2 eV off the gap in the median, and up to 0.6."]}, "run_times": {"this_calculation": ["VASP, vdW-DF2 single point (18 atoms, 16 k-points, spin-polarised, light settings): 1.9 min on 32 vCPUs (AMD EPYC).", "The learned potential PET-OMat, finite-difference Hessian to precondition DFT's relaxation, 2 runs (18 atoms): 7 to 8 s each on 4 vCPUs (Intel Xeon).", "VASP, vdW-DF2 relaxation, 2 runs (18 atoms): 5.5 min (16 k-points, 5 steps) and 5.9 min (45 k-points, 3 steps) on 32 vCPUs (AMD EPYC).", "VASP, vdW-DF2 single point with band energies (18 atoms, 24 k-points, bands at 52 k-points): 6.7 min on 32 vCPUs (Intel Xeon).", "Together these used 11 vCPU-hours."]}}